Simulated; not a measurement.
{"formula": "InZr4S8", "space_group": "R-3m", "property": "orbital make-up of the electronic states", "method": {"name": "r²SCAN+rVV10, with Löwdin's projections of the states", "program": "our DFT code", "known_error": "In our tests on 61 crystals, our DFT code and VASP agreed within 0.05 eV on a centre and 1 point on a share nine times in ten, but another choice of orbitals often changes a share by 10 to 60% of itself, and typically moves a centre by 0.1 eV, or by 0.3 for an early metal's d and 0.7 for a metal's p."}, "notes": ["Our DFT code projects the states on free atoms' orbitals, made orthogonal by Löwdin's method, and our own script averages over energy, so counts and shares are approximate.", "A shell's centre is the mean energy of the middle 80% of its filled states, over all its element's atoms, and its marks are the means around their 10% and 90% points. Its count includes its share of the bonds, so a formally empty shell has one too.", "Energies are from the Fermi level, and states are counted down to −17 eV. A shell may have gaps between its marks, so its centre is a mean and needn't be a level. Weight in a distant band can pull a mark far out, and the centre too.", "Densities of states are of both spins, and are converged to about 5%, except beside narrow peaks and in dips. Those at the Fermi level are averaged over about 0.1 eV, so beside a steep edge they take in its tail.", "The rest of the states lies in shells that aren't named, such as most elements' outer s, or in no orbital, as between the atoms. Most metals' empty p shells aren't projected on, so their neighbours' counts and shares take in part of that weight.", "These states are calculated without spin–orbit coupling, which would split In 5p."], "structure": {"cell": {"a": 7.27, "c": 21.219}, "sites": [["In", "3a", 0, 0, 0], ["Zr", "3b", 0, 0, 0.5], ["Zr", "9d", 0.5, 0, 0.5], ["S", "6c", 0, 0, 0.2359], ["S", "18h", 0.1671, 0.8329, 0.5709]], "relaxed_in": "r²SCAN+rVV10", "starting_structure": "a calculated one from the Alexandria database"}, "values": {"filled_shells": {"In 5s": {"electrons_per_atom": 1.7, "centre_eV": -3.66, "lower_mark_eV": -7.7, "upper_mark_eV": -1.0}, "In 5p": {"electrons_per_atom": 1.0, "centre_eV": null, "lower_mark_eV": null, "upper_mark_eV": -3.7}, "Zr 4d": {"electrons_per_atom": 2.7, "centre_eV": null, "lower_mark_eV": null, "upper_mark_eV": -1.4}, "S 3p": {"electrons_per_atom": 4.6, "centre_eV": -3.92, "lower_mark_eV": -5.5, "upper_mark_eV": -2.5}}, "states_at_the_fermi_level_per_eV_per_atom": 0.3, "mean_states_per_eV_per_atom_in_ranges_from_the_fermi_level": {"−1.5 to 0 eV": 0.14, "−0.3 to 0 eV": 0.22, "0 to 0.3 eV": 0.41, "0 to 1.5 eV": 0.55}, "shares_at_the_fermi_level_percent": {"Zr 4d": 72, "S 3p": 19, "In 5s": 2, "In 5p": 1, "the rest": 7}, "states_at_the_fermi_level_per_eV_per_atom_of_its_element": {"In 5s": 0.081, "In 5p": 0.032, "Zr 4d": 0.7, "S 3p": 0.09}}, "ground_state": {"method": "r²SCAN+rVV10", "program": "our DFT code", "energy_above_hull_meV_per_atom": 26, "magnetic_order": "none"}, "notes_on_the_results": {"notes": ["Part of In 5p lies far down, among the s bands, which pull its lower mark down to −13.9 eV, and can pull its centre too, which comes out at −7.19 eV, so neither is given as a value.", "Part of Zr 4d lies far down, among the s bands, which pull its lower mark down to −11.0 eV, and can pull its centre too, which comes out at −4.51 eV, so neither is given as a value.", "Within 1.5 eV of the Fermi level the density of states, per eV and atom and averaged over about 0.1 eV, is highest (0.77) at +0.60 eV. Within 1.5 eV of the Fermi level it is lowest (0.032) at −0.55 eV."]}, "run_times": {"this_property": ["Our DFT code, r²SCAN+rVV10 single point with density of states (13 atoms, 6×6×6 k-mesh, 11×11×11 k-mesh for the density of states): 26 s on 16 vCPUs (AMD EPYC)."]}}